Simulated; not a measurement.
{"formula": "CaNiGa4", "space_group": "Cmcm", "property": "Bader charges", "method": {"name": "r²SCAN, with Bader's analysis of the density", "program": "our DFT code", "known_error": "In our tests on over 100 crystals, our DFT code's and VASP's mean charges of an element differed by 0.01 e in the median, and by about 0.3 e at most, in perchlorates, where our DFT code's match a calculation with all the electrons."}, "notes": ["Sites are numbered by element in the order of the structure's list, and are given only where an element's atoms differ by 0.05 e or more.", "A Bader charge is not an oxidation state: in a salt it's usually smaller, and in an alloy it also counts how the atoms share the space.", "Our own script averages the atoms' charges, and gives any maximum of the density on a bond between two like atoms of a non-metal or metalloid to those atoms.", "Electrons between the atoms, as in an electride, count as an atom's unless the density has a maximum there."], "structure": {"cell": {"a": 4.073, "b": 15.355, "c": 6.578}, "sites": [["Ca", "4c", 0, 0.3785, 0.25], ["Ni", "4c", 0, 0.7234, 0.25], ["Ga", "4a", 0, 0, 0], ["Ga", "4c", 0, 0.5716, 0.25], ["Ga", "8f", 0, 0.1876, 0.0526]], "relaxed_in": "r²SCAN", "starting_structure": "a calculated one from the Open Quantum Materials Database"}, "values": {"mean_charges_e": {"Ca": 1.33, "Ni": -0.72, "Ga": -0.15}, "charges_of_unlike_sites_e": {"Ga1": -0.36, "Ga2": -0.13, "Ga3": -0.06}, "mean_basin_volumes_Å3": {"Ca": 13.2, "Ni": 15.1, "Ga": 18.6}}, "ground_state": {"method": "r²SCAN", "program": "our DFT code", "energy_above_hull_meV_per_atom": 42, "magnetic_order": "none"}, "run_times": {"this_property": ["Our DFT code, r²SCAN single point with Bader charges (12 atoms, 480 k-points): 20 s on 16 vCPUs (AMD EPYC)."]}}